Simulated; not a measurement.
{"formula": "ScV2", "space_group": "I4/mmm", "property": "orbital make-up of the electronic states", "method": {"name": "r²SCAN, with Löwdin's projections of the states", "program": "our DFT code", "known_error": "In our tests on 61 crystals, our DFT code and VASP agreed within 0.05 eV on a centre and 1 point on a share nine times in ten, but another choice of orbitals often changes a share by 10 to 60% of itself, and typically moves a centre by 0.1 eV, or by 0.3 for an early metal's d and 0.7 for a metal's p."}, "notes": ["Our DFT code projects the states on free atoms' orbitals, made orthogonal by Löwdin's method, and our own script averages over energy, so counts and shares are approximate.", "A shell's centre is the mean energy of the middle 80% of its filled states, over all its element's atoms, and its marks are the means around their 10% and 90% points. Its count includes its share of the bonds, so a formally empty shell has one too.", "Energies are from the Fermi level, and states are counted down to −17 eV. A shell may have gaps between its marks, so its centre is a mean and needn't be a level. Weight in a distant band can pull a mark far out, and the centre too.", "Densities of states are of both spins, and are converged to about 5%, except beside narrow peaks and in dips. Those at the Fermi level are averaged over about 0.1 eV, so beside a steep edge they take in its tail.", "The rest of the states lies in shells that aren't named, such as most elements' outer s, or in no orbital, as between the atoms. Most metals' empty p shells aren't projected on, so their neighbours' counts and shares take in part of that weight.", "The d shell of Sc is wide enough to take in part of the neighbours' states, so its weight in the filled states and at the Fermi level can be too high.", "The remaining notes are on the crystal's structure and ground state.", "r²SCAN can give a metal moments that are too large, or that the real one lacks, and can choose the wrong order.", "r²SCAN's large moments on V made several metals' volumes over 5% too large in our tests."], "values": {"filled_shells": {"Sc 3d": {"electrons_per_atom": 1.9, "centre_eV": -1.31, "lower_mark_eV": -2.6, "upper_mark_eV": -0.2}, "V 3d": {"electrons_per_atom": 4.0, "centre_eV": -1.16, "lower_mark_eV": -2.3, "upper_mark_eV": -0.3}}, "states_at_the_fermi_level_per_eV_per_atom": 1.27, "mean_states_per_eV_per_atom_in_ranges_from_the_fermi_level": {"−1.5 to 0 eV": 1.58, "−0.3 to 0 eV": 1.28, "0 to 0.3 eV": 1.04, "0 to 1.5 eV": 0.9}, "shares_at_the_fermi_level_percent": {"V 3d": 59, "Sc 3d": 21, "the rest": 20}, "states_at_the_fermi_level_per_eV_per_atom_of_its_element": {"Sc 3d": 0.79, "V 3d": 1.13}}, "structure": {"cell": {"a": 3.277, "c": 9.722}, "sites": [["Sc", "2a", 0, 0, 0], ["V", "4e", 0, 0, 0.3049]], "relaxed_in": "r²SCAN", "starting_structure": "a calculated one from the Alexandria database"}, "ground_state": {"method": "r²SCAN", "program": "our DFT code", "energy_above_hull_meV_per_atom": 104, "magnetic_order": "antiferromagnetic"}, "notes_on_the_results": {"notes": ["Within 1.5 eV of the Fermi level the density of states, per eV and atom and averaged over about 0.1 eV, is highest (2.47) at +1.05 eV. It stays above half of that from +0.83 to +1.18 eV. Within 1.5 eV of the Fermi level it is lowest (0.048) at +0.55 eV."]}, "run_times": {"this_property": ["Our DFT code, r²SCAN single point with density of states (3 atoms, 11×11×11 k-mesh, 21×21×21 k-mesh for the density of states, spin-polarised): 22 s on 16 vCPUs (AMD EPYC)."]}}